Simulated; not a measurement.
{"formula": "CrPd12Bi3", "space_group": "P4/mmm", "property": "electric field gradients and quadrupole couplings", "method": {"name": "r²SCAN", "program": "dft", "known_error": "In our tests on 74 crystals, none a known magnet or with a U, 83 quadrupole couplings lay typically 10% from the measured ones, but small ones can be far off, and in four salts with nearly degenerate d orbitals Fe's Mössbauer splittings were mostly 1.6 to 3 times too large."}, "notes": ["Spin–orbit coupling is left out, which can move the gradients at and beside Bi. In our tests it moved some heavy elements' by next to nothing, and Bi's in Bi₂Se₃ by over half.", "The gradients are those of the magnetic state, whose order, uneven filling of the orbitals or slight distortion can give a site a gradient or an asymmetry that the structure's symmetry forbids. An NQR line leaves out the hyperfine field of that order, which would split it.", "The remaining notes are on the crystal's structure and ground state.", "r²SCAN puts the magnetic metals Cr, Fe and Co too low in energy beside many of their compounds, so one that has been made can seem unstable, most of all where that element is among its competing phases.", "r²SCAN can give a metal moments that are too large, or that the real one lacks, and can choose the wrong order."], "caution": "Some of these results are doubtful; see the notes after them.", "structure": {"cell": {"a": 4.048, "c": 16.238}, "sites": [["Cr", "1a", 0, 0, 0], ["Pd", "1c", 0.5, 0.5, 0], ["Pd", "1d", 0.5, 0.5, 0.5], ["Pd", "2h", 0.5, 0.5, 0.2493], ["Pd", "4i", 0, 0.5, 0.1162], ["Pd", "4i", 0, 0.5, 0.3729], ["Bi", "1b", 0, 0, 0.5], ["Bi", "2g", 0, 0, 0.2374]], "relaxed_in": "r²SCAN", "starting_structure": "a calculated one from the Alexandria database"}, "values": {"sites": null}, "ground_state": {"method": "r²SCAN", "program": "dft", "energy_above_hull_meV_per_atom": 10, "magnetic_order": "antiferromagnetic"}, "notes_on_the_results": {"notes": ["The gradients are for atoms at rest. Vzz is the tensor's principal value of largest size, in 10²¹ V/m², and η its asymmetry. C_Q is the size of eQVzz/h, for ²⁰⁹Bi, which has spin 9/2 and Q = −422 mb (arXiv:2503.19488). A site's number counts its element's sites in the structure's order. None is given as a value, since a gradient at Bi didn't settle.", "The gradient at Bi1 didn't settle, since its Vzz of about +0.63 changes by 0.61 on a coarser mesh of k-points.", "At Bi2, Vzz = +0.77 along c and η = 0, so ²⁰⁹Bi has C_Q = 7.88 MHz and its highest NQR line at 1.31 MHz. A coarser mesh of k-points changes it by 23%.", "By Löwdin's projections, Bi2's p orbital along the axis of Vzz holds 1.01 electrons, and the two across it 1.00 each on average. These counts move charge from anions to cations, so they compare only between sites with like neighbours, and to about 0.03 electron. In our tests an imbalance of under 0.2 electron followed the gradient poorly.", "Vzz at other sites: Cr −1.86, Pd1 −3.33, Pd2 −9.00, Pd3 −9.09, Pd4 −6.13, Pd5 −8.24.", "At another element's site that isn't called unsure, a coarser mesh of k-points may change the gradient by up to a quarter, or by 0.04 × 10²¹ V/m² where it is small."]}, "run_times": {"this_property": ["r²SCAN single point with electric field gradients, 2 runs (32 atoms, spin-polarised, 800 eV cutoff): 1.7 min (196 k-points) and 1.9 min (100 k-points) on 16 vCPUs.", "r²SCAN single point (32 atoms, 288 k-points, spin-polarised): 6.7 min on 16 vCPUs (Intel Xeon).", "Together these used 2.8 vCPU-hours."]}}